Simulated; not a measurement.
{"formula": "Sr2Cu4GeAs3", "space_group": "P-4m2", "property": "plasma frequency and Fermi velocity", "method": {"name": "r²SCAN", "program": "The DFT code and BoltzTraP2 26.3.1", "known_error": "In our tests on 28 metals, its plasma frequencies missed the measured ones by 13% in the median and were mostly too high, most of all in the magnets Fe and FeSn, at 1.7 and 2.6 times the measured."}, "notes": ["BoltzTraP2 interpolated the bands from 4752 irreducible k-points. The sums over the Fermi surface are at 300 K, without spin–orbit coupling. The plasma frequency is Drude's, unscreened. All electrons are taken to have one mean free path λ, which isn't calculated. Correlations that make electrons heavier are left out."], "values": {"plasma_frequency_eV": 2.91, "rms_fermi_velocity_1e5_m_per_s": 4.2, "resistivity_times_mean_free_path_1e-16_ohm_m2": 26.6, "lowest_plasma_frequency_eV": 2.2, "highest_plasma_frequency_eV": 3.21, "resistivity_times_mean_free_path_along_best_axis_1e-16_ohm_m2": 22.3, "resistivity_times_mean_free_path_along_worst_axis_1e-16_ohm_m2": 43.1}, "structure": {"cell": {"a": 4.242, "c": 10.273}, "sites": [["Sr", "2g", 0, 0.5, 0.2433], ["Cu", "1a", 0, 0, 0], ["Cu", "1b", 0.5, 0.5, 0], ["Cu", "2g", 0, 0.5, 0.6299], ["Ge", "1c", 0.5, 0.5, 0.5], ["As", "1d", 0, 0, 0.5], ["As", "2g", 0, 0.5, 0.8689]], "relaxed_in": "r²SCAN", "starting_structure": "a calculated one from the Alexandria database"}, "ground_state": {"method": "r²SCAN", "program": "dft", "energy_above_hull_meV_per_atom": 14, "magnetic_order": "none"}, "notes_on_the_results": {"notes": ["The plasma frequency is 3.21 eV in the ab plane and 2.20 along c, with a root mean square of 2.91. On their own k-mesh, these sums have 0.34 states per eV and atom at the Fermi level.", "The resistivity times λ is 22.3 × 10⁻¹⁶ Ω m² in the ab plane and 43.1 along c, with a harmonic mean of 26.6."]}, "run_times": {"this_property": ["r²SCAN single point with band energies (10 atoms, 256 k-points, bands at 50 k-points): 26 s on 4 vCPUs (AMD EPYC).", "r²SCAN single point with band energies, 14 runs (10 atoms, 256 k-points): from 15 s (bands at 126 k-points) to 43 s (bands at 1,188 k-points) on 16 vCPUs (AMD EPYC), summing to 7.2 min.", "BoltzTraP2, band interpolation and Boltzmann transport, 5 runs (10 atoms, 6 bands): from 5 s (50 irreducible k-points) to 32 s (1,768 irreducible k-points) on 4 vCPUs (AMD EPYC), summing to 64 s.", "BoltzTraP2, band interpolation and Boltzmann transport (10 atoms, 6 bands, 4,752 irreducible k-points): 2.6 min on 32 vCPUs (AMD EPYC).", "Together these used 3.4 vCPU-hours."]}}